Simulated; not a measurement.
{"molecule": "Ru(allyl)(CO)2", "what": "How (allyl)dicarbonylruthenium ionises, takes up an electron and breaks into ions, in the gas", "formula": "C5H5O2Ru", "ligands": {"allyl": "allyl", "CO": "carbonyl"}, "about": "Each species is calculated as one molecule in vacuum, in its lowest form found. Molecules are chosen to fill series, and some have never been made.", "series": ["The ions of M(allyl)(CO)2, in the gas", "The ions of Ru(CO)2X, in the gas", "The ions of Ru(allyl)ₙ(CO)2, in the gas", "The ions of Ru(allyl)(CO)ₙ, in the gas", "Ions by the loss of allyl from M(allyl)(CO)2, in the gas", "Ions by the loss of X from Ru(CO)2X, in the gas", "Ions by the loss of allyl from Ru(allyl)(CO)ₙ, in the gas", "Ions by the loss of CO from M(allyl)(CO)2, in the gas", "Ions by the loss of CO from Ru(CO)2X, in the gas", "Ions by the loss of CO from Ru(allyl)ₙ(CO)2, in the gas", "Ions by the loss of CO from Ru(allyl)(CO)ₙ, in the gas"], "method": {"program": "PySCF 2.15.1, with density fitting. Our own code converges most of its orbitals, by direct minimisation, moves the atoms, and does some of its sums in a faster order.", "structures": "Relaxed in ωB97X-D3(BJ) and def2-TZVP (def2-SVP on C and H past 12 atoms), with core potentials beyond Kr, and with diffuse s and p functions for an anion. Differences of its forces gave the harmonic vibrations. Hirshfeld's charges and spins rest on spherical, spin-restricted Hartree–Fock atoms in their ground configurations, with fractional fillings.", "search": "A neutral's shapes, conformers and spins were searched with the learned potential OrbMol-v2, and then with DFT. Each ion was relaxed in its likely spins, first in def2-SVP, from the neutral's structure, from forms that the potential proposed and, with up to 8 atoms, from stretched and bent ones. It's the lowest form that any start reached, even if its bonds changed. Other isomers weren't searched for, and may lie lower.", "energies": "Differences of single points on those structures, with all electrons and scalar relativity (X2C), in x2c-TZVPPall with diffuse s, p and d functions (on H, x2c-TZVPall with a diffuse s). Each electronic state is the lowest found in ωB97X-D3(BJ), and the other methods start from it. Open shells are unrestricted, and so is a singlet where that was found to lower it. The main method is ωB97M-V, whose VV10 term is added after convergence, and B2GP-PLYP is a double hybrid. Each species has the spin that is lowest in ωB97M-V, unless all three other functionals put another lower. PBE0, and r²SCAN more so, tend to spread a hole or an extra electron too widely, which makes such ions too stable. An anion counts only if it holds its electron, in ωB97M-V and at its own structure, since the energy of one that doesn't depends on the basis.", "CCSD(T)": "On BHandHLYP's determinant of the same state, in x2c-QZVPPall with diffuse s to f functions (on H, x2c-TZVPPall with diffuse s and p). The empty orbitals are cut to the natural ones with fillings over about 10⁻⁴, and MP2 adds the rest. The valence is correlated, with the outer core of groups 1 to 12 and the filled d shell of groups 13 and 14. It isn't extrapolated to a complete basis.", "shared_terms": "Every method's value includes the same spin–orbit shift, from two-component X2C with Boettger's screening, in a split-valence basis, with 30% exact and 70% non-collinear Slater exchange, whose spin part is scaled where a transition metal's spin would otherwise change. In tests that scaling itself lowered a state by up to 0.14 eV (2% of an ionisation energy), and which states had it isn't recorded. The shift can also miss much of a degenerate level's lowering, which matters most in small radicals of heavy metals. Adiabatic values and thresholds are for 0 K, with the same unscaled zero-point energies. Vertical ones have none. An affinity is positive where the anion lies below the neutral.", "neutrals_whose_search_was_refined_in_PBE0-D3(BJ)_in_dft": ["Ru(allyl)(CO)2", "Ru(CO)2", "allyl", "Ru(allyl)(CO)", "CO"]}, "checks_against_measurements": ["On 24 measured vertical ionisation energies of transition metals' compounds (d⁰ and d¹⁰ halides and oxides, metallocenes and two carbonyls), ωB97M-V is off by a mean of 0.22 eV (2.3%), which passes the limit of 5% that was set beforehand, as do its trends. It had no case like this one, so this counts as unchecked.", "On 23 measured adiabatic ionisation energies of transition metals' compounds (small oxides, carbonyls, Cp compounds and three monofluorides), ωB97M-V is off by a mean of 0.22 eV (2.9%), which passes the limit of 5% that was set beforehand, as do its trends. It had no case like this one, so this counts as unchecked.", "On 36 measured adiabatic electron affinities of transition metals' compounds (mostly oxides and carbonyls, with only two halides), ωB97M-V is off by a mean of 0.20 eV (9.8%), which passes the limit of 12% that was set beforehand, as do its trends. It had no case like this one, so this counts as unchecked.", "On 14 measured vertical detachment energies (two thirds of them of metal halides' closed-shell anions), ωB97M-V is off by a mean of 0.13 eV (2.7%), but that is too few to judge. It gave no value for 1 more. Its mean signed error is -2.0%, and its largest is 0.22 eV. Its differences between related molecules are 17% off, and 5 of the 5 that are clearly not zero have the right sign. The other methods' mean errors are PBE0-D3(BJ) 11.1% on 14, r²SCAN-D4 15.0% on 14, B2GP-PLYP-D3(BJ) 5.4% on 14, CCSD(T) 1.2% on 14.", "On 16 measured thresholds of dissociative ionisation (of halomethanes, three hydrides and three carbonyls), ωB97M-V is off by a mean of 0.25 eV (2.1%), which passes the limit of 3% that was set beforehand, as do its trends. It had no case like this one, so this counts as unchecked.", "Vertical affinities and the other thresholds have no check of their own."], "check_of_the_search": "120 of these molecules, of up to 25 atoms, were drawn at random and calculated again from other starts, with twice the search. Of 63 main-group ones, 59 kept their ionisation energies and adiabatic affinity within 0.05 eV (about 0.5% of an ionisation energy), and in 1 a value changed by over 0.2 eV or only one search found the ion. Of 57 with a transition metal, 54 kept their ionisation energies and adiabatic affinity within 0.05 eV (about 0.5% of an ionisation energy), and in none a value changed by over 0.2 eV or only one search found the ion.", "check_in_a_second_code": "Psi4 1.11 repeated ωB97M-V's single points for 56 small molecules drawn at random, from its own first guess and with no search for the electronic state. Of 99 adiabatic ionisation energies and affinities, 88 agree within 0.02 eV (about 0.2% of an ionisation energy, or 1% of an affinity), and 9 differ by over 0.1 eV. In 8 of those Psi4's total energies are the higher, as they would be if it stopped in a higher state. The median difference is 0.3 meV. ", "doubts": ["Some of these results are doubtful; see the notes after them."], "ionisation": {"vertical_ionisation_energy": {"eV": {"ωB97M-V": 8.35, "PBE0-D3(BJ)": 8.44, "r²SCAN-D4": 8.56, "B2GP-PLYP-D3(BJ)": 8.61, "CCSD(T)": 8.45}, "agreement": "They agree on its sign, and span 0.26 eV (3% of ωB97M-V's).", "of_which_eV": {"spin–orbit": -0.01}}, "adiabatic_ionisation_energy": {"eV": {"ωB97M-V": 7.23, "PBE0-D3(BJ)": 7.31, "r²SCAN-D4": 7.33, "B2GP-PLYP-D3(BJ)": 7.26, "CCSD(T)": 7.2}, "agreement": "They agree on its sign, and span 0.13 eV (2% of ωB97M-V's).", "of_which_eV": {"zero-point": 0.04, "spin–orbit": 0.0}}, "the_ion's_relaxation_from_the_neutral's_structure_in_ωB97M-V_eV": -1.17, "the_orbital_that_is_emptied_in_ωB97M-V": {"percent_on": {"Ru 4d": 84, "O 2p": 7, "C 2p": 7}, "rms_radius_Å": 1.4, "without_that_electron_it_is_a": "triplet"}}, "attachment": {"vertical_electron_affinity": {"eV": {"ωB97M-V": 1.37, "PBE0-D3(BJ)": 1.45, "r²SCAN-D4": 1.58, "B2GP-PLYP-D3(BJ)": 1.97, "CCSD(T)": 1.74}, "agreement": "They agree on its sign, and span 0.60 eV (44% of ωB97M-V's).", "of_which_eV": {"spin–orbit": -0.01}}, "adiabatic_electron_affinity": {"eV": {"ωB97M-V": 1.54, "PBE0-D3(BJ)": 1.67, "r²SCAN-D4": 1.82, "B2GP-PLYP-D3(BJ)": 2.19, "CCSD(T)": 1.95}, "agreement": "They agree on its sign, and span 0.65 eV (42% of ωB97M-V's).", "of_which_eV": {"zero-point": 0.05, "spin–orbit": -0.01}}, "anion's_vertical_detachment_energy": {"eV": {"ωB97M-V": 1.75, "PBE0-D3(BJ)": 1.81, "r²SCAN-D4": 1.92, "B2GP-PLYP-D3(BJ)": 2.3, "CCSD(T)": 2.08}, "agreement": "They agree on its sign, and span 0.55 eV (31% of ωB97M-V's).", "of_which_eV": {"spin–orbit": -0.01}}, "the_ion's_relaxation_from_the_neutral's_structure_in_ωB97M-V_eV": -0.11, "the_extra_electron's_orbital_in_the_relaxed_anion_in_ωB97M-V": {"percent_on": {"Ru 4d": 78, "Ru 5s": 15}, "rms_radius_Å": 1.4, "without_that_electron_it_is_a": "doublet"}}, "breaking": {"a_threshold_is": "The least energy that an electron has to bring, for two parts at rest in their lowest forms. An ion can appear later than that, since no barrier or rate of breaking is calculated, and attachment happens only at the molecule's resonances, which aren't calculated either. A negative threshold means that the step gives out energy. To break a bond into neutrals or an ion pair, an electron usually has to excite the molecule first, which can take several eV more than the energy given. Only the breaks that are listed were calculated, and another, such as one within a ligand or the loss of H2 or HX, may need less.", "breaks": [{"parts": [{"species": "Ru(CO)2", "name": "dicarbonylruthenium", "spins": {"Ru(CO)2": "singlet", "Ru(CO)2⁺": "doublet", "Ru(CO)2⁻": "doublet"}, "in_ωB97M-V_eV": {"adiabatic ionisation energy": 7.21, "adiabatic electron affinity": 1.18}}, {"species": "allyl", "name": "allyl radical", "spins": {"allyl": "doublet", "allyl⁺": "singlet", "allyl⁻": "singlet"}, "in_ωB97M-V_eV": {"adiabatic ionisation energy": 8.01, "adiabatic electron affinity": 0.49}}], "thresholds": [{"bond dissociation energy at 0 K": "Ru(allyl)(CO)2 → Ru(CO)2 + allyl", "eV": {"ωB97M-V": 3.22, "PBE0-D3(BJ)": 3.14, "r²SCAN-D4": 3.03, "B2GP-PLYP-D3(BJ)": 3.09, "CCSD(T)": 3.13}, "agreement": "They agree on its sign, and span 0.19 eV (6% of ωB97M-V's).", "of_which_eV": {"zero-point": -0.13, "spin–orbit": 0.01}}, {"dissociative ionisation": "e⁻ + Ru(allyl)(CO)2 → Ru(CO)2⁺ + allyl + 2 e⁻", "eV": {"ωB97M-V": 10.43, "PBE0-D3(BJ)": 10.58, "r²SCAN-D4": 10.63, "B2GP-PLYP-D3(BJ)": 10.91, "CCSD(T)": 10.76}, "agreement": "They agree on its sign, and span 0.48 eV (5% of ωB97M-V's).", "of_which_eV": {"zero-point": -0.13, "spin–orbit": 0.0}, "dissociation_energy_of_Ru(allyl)(CO)2⁺_into_these_in_ωB97M-V_eV": 3.21}, {"dissociative ionisation": "e⁻ + Ru(allyl)(CO)2 → Ru(CO)2 + allyl⁺ + 2 e⁻", "eV": {"ωB97M-V": 11.23, "PBE0-D3(BJ)": 11.33, "r²SCAN-D4": 11.33, "B2GP-PLYP-D3(BJ)": 11.07, "CCSD(T)": 11.21}, "agreement": "They agree on its sign, and span 0.26 eV (2% of ωB97M-V's).", "of_which_eV": {"zero-point": -0.07, "spin–orbit": 0.01}, "dissociation_energy_of_Ru(allyl)(CO)2⁺_into_these_in_ωB97M-V_eV": 4.01}, {"dissociative attachment": "e⁻ + Ru(allyl)(CO)2 → Ru(CO)2⁻ + allyl", "eV": {"ωB97M-V": 2.05, "PBE0-D3(BJ)": 1.77, "r²SCAN-D4": 1.53, "B2GP-PLYP-D3(BJ)": 1.71, "CCSD(T)": 1.8}, "agreement": "They agree on its sign, and span 0.52 eV (25% of ωB97M-V's).", "of_which_eV": {"zero-point": -0.18, "spin–orbit": 0.0}, "dissociation_energy_of_Ru(allyl)(CO)2⁻_into_these_in_ωB97M-V_eV": 3.59}, {"dissociative attachment": "e⁻ + Ru(allyl)(CO)2 → Ru(CO)2 + allyl⁻", "eV": {"ωB97M-V": 2.74, "PBE0-D3(BJ)": 2.74, "r²SCAN-D4": 2.69, "B2GP-PLYP-D3(BJ)": 2.63, "CCSD(T)": 2.65}, "agreement": "They agree on its sign, and span 0.11 eV (4% of ωB97M-V's).", "of_which_eV": {"zero-point": -0.21, "spin–orbit": 0.01}, "dissociation_energy_of_Ru(allyl)(CO)2⁻_into_these_in_ωB97M-V_eV": 4.28}, {"ion pair": "e⁻ + Ru(allyl)(CO)2 → Ru(CO)2⁺ + allyl⁻ + e⁻", "eV": {"ωB97M-V": 9.95, "PBE0-D3(BJ)": 10.18, "r²SCAN-D4": 10.29, "B2GP-PLYP-D3(BJ)": 10.45, "CCSD(T)": 10.28}, "agreement": "They agree on its sign, and span 0.50 eV (5% of ωB97M-V's).", "of_which_eV": {"zero-point": -0.2, "spin–orbit": 0.0}}]}, {"parts": [{"species": "Ru(allyl)(CO)", "name": "(allyl)(carbonyl)ruthenium", "spins": {"Ru(allyl)(CO)": "doublet", "Ru(allyl)(CO)⁺": "singlet", "Ru(allyl)(CO)⁻": "singlet"}, "in_ωB97M-V_eV": {"adiabatic ionisation energy": 6.96, "adiabatic electron affinity": 0.83}}, {"species": "CO", "name": "carbon monoxide", "spins": {"CO": "singlet", "CO⁺": "doublet"}, "in_ωB97M-V_eV": {"adiabatic ionisation energy": 14.21}, "notes": ["No form of CO⁻ was found that holds its electron and lies less than 1 eV above CO, in ωB97X-D3(BJ) and without zero-point energy."]}], "thresholds": [{"bond dissociation energy at 0 K": "Ru(allyl)(CO)2 → Ru(allyl)(CO) + CO", "eV": {"ωB97M-V": 1.9, "PBE0-D3(BJ)": 2.18, "r²SCAN-D4": 2.31, "B2GP-PLYP-D3(BJ)": 2.16, "CCSD(T)": 2.02}, "agreement": "They agree on its sign, and span 0.41 eV (22% of ωB97M-V's).", "of_which_eV": {"zero-point": -0.1, "spin–orbit": -0.01}}, {"dissociative ionisation": "e⁻ + Ru(allyl)(CO)2 → Ru(allyl)(CO)⁺ + CO + 2 e⁻", "eV": {"ωB97M-V": 8.87, "PBE0-D3(BJ)": 9.19, "r²SCAN-D4": 9.32, "B2GP-PLYP-D3(BJ)": 9.12, "CCSD(T)": 8.93}, "agreement": "They agree on its sign, and span 0.45 eV (5% of ωB97M-V's).", "of_which_eV": {"zero-point": -0.05, "spin–orbit": 0.0}, "dissociation_energy_of_Ru(allyl)(CO)2⁺_into_these_in_ωB97M-V_eV": 1.64}, {"dissociative ionisation": "e⁻ + Ru(allyl)(CO)2 → Ru(allyl)(CO) + CO⁺ + 2 e⁻", "eV": {"ωB97M-V": 16.12, "PBE0-D3(BJ)": 16.15, "r²SCAN-D4": 16.14, "B2GP-PLYP-D3(BJ)": 16.19, "CCSD(T)": 16.01}, "agreement": "They agree on its sign, and span 0.18 eV (1% of ωB97M-V's).", "of_which_eV": {"zero-point": -0.1, "spin–orbit": -0.01}, "dissociation_energy_of_Ru(allyl)(CO)2⁺_into_these_in_ωB97M-V_eV": 8.89}, {"dissociative attachment": "e⁻ + Ru(allyl)(CO)2 → Ru(allyl)(CO)⁻ + CO", "eV": {"ωB97M-V": 1.08, "PBE0-D3(BJ)": 1.24, "r²SCAN-D4": 1.23, "B2GP-PLYP-D3(BJ)": 0.74, "CCSD(T)": 0.75}, "agreement": "They agree on its sign, and span 0.50 eV (46% of ωB97M-V's).", "of_which_eV": {"zero-point": -0.15, "spin–orbit": 0.01}, "dissociation_energy_of_Ru(allyl)(CO)2⁻_into_these_in_ωB97M-V_eV": 2.62}, {"ion pair": "e⁻ + Ru(allyl)(CO)2 → Ru(allyl)(CO)⁻ + CO⁺ + e⁻", "eV": {"ωB97M-V": 15.29, "PBE0-D3(BJ)": 15.22, "r²SCAN-D4": 15.06, "B2GP-PLYP-D3(BJ)": 14.77, "CCSD(T)": 14.75}, "agreement": "They agree on its sign, and span 0.54 eV (4% of ωB97M-V's).", "of_which_eV": {"zero-point": -0.14, "spin–orbit": 0.01}}]}], "notes": ["In ωB97M-V the lowest dissociative ionisation here is e⁻ + Ru(allyl)(CO)2 → Ru(allyl)(CO)⁺ + CO + 2 e⁻, at 8.87 eV. It's the lowest in the other methods too.", "In ωB97M-V the lowest dissociative attachment here is e⁻ + Ru(allyl)(CO)2 → Ru(allyl)(CO)⁻ + CO, at 1.08 eV. It's the lowest in the other methods too."]}, "structures": [{"species": "Ru(allyl)(CO)2", "spin": "doublet", "⟨S²⟩_in_ωB97M-V": 0.75, "in_ωB97X-D3(BJ)": {"parts": [{"part": "Ru", "count": 1, "Hirshfeld_charge_e": 0.28, "Hirshfeld_spin": 0.98}, {"part": "allyl", "count": 1, "distances_Å": {"Ru–C": [2.187, 2.211, 2.211]}, "Hirshfeld_charge_e": -0.11, "Hirshfeld_spin": 0.02}, {"part": "CO", "count": 2, "distances_Å": {"Ru–C": 1.904}, "Hirshfeld_charge_e": -0.09, "Hirshfeld_spin": 0.0}], "angles_degrees": {"C–Ru–C": [97], "C–Ru–allyl": [132]}, "zero_point_energy_eV": 2.391, "atoms_Å": "Ru 0.000 0.000 0.000; C -0.984 -1.173 1.596; C 0.418 -1.233 1.757; C 1.268 -1.665 0.715; H -1.593 -0.721 2.382; H -1.491 -1.939 0.993; H 0.865 -0.666 2.584; H 2.350 -1.583 0.840; H 0.934 -2.469 0.045; C 1.123 0.563 -1.430; O 1.806 0.865 -2.299; C -1.477 1.126 -0.418; O -2.389 1.774 -0.661"}}, {"species": "Ru(allyl)(CO)2⁺", "spin": "singlet", "spins_relaxed": ["singlet", "triplet"], "starts_relaxed": {"by the learned potential": 30, "by DFT": 3}, "in_ωB97X-D3(BJ)": {"parts": [{"part": "Ru", "count": 1, "Hirshfeld_charge_e": 0.53}, {"part": "allyl", "count": 1, "distances_Å": {"Ru–C": [2.074, 2.2, 2.221]}, "Hirshfeld_charge_e": 0.25}, {"part": "CO", "count": 1, "distances_Å": {"Ru–C": 1.837}, "Hirshfeld_charge_e": 0.1}, {"part": "CO", "count": 1, "distances_Å": {"Ru–C": 1.96}, "Hirshfeld_charge_e": 0.12}], "angles_degrees": {"C–Ru–C": [89], "C–Ru–allyl": [99, 136]}, "zero_point_energy_eV": 2.427, "atoms_Å": "Ru 0.000 0.000 0.000; C -0.544 -0.541 1.927; C 0.802 -1.032 1.769; C 1.077 -1.827 0.661; H -0.749 0.213 2.693; H -1.375 -1.246 1.763; H 1.626 -0.560 2.317; H 2.105 -2.059 0.370; H 0.303 -2.509 0.270; C 1.028 1.451 0.459; O 1.677 2.329 0.772; C -1.467 1.230 -0.417; O -2.344 1.923 -0.572"}}, {"species": "Ru(allyl)(CO)2⁻", "spin": "singlet", "spins_relaxed": ["singlet", "triplet"], "starts_relaxed": {"by the learned potential": 26, "by DFT": 3}, "in_ωB97X-D3(BJ)": {"parts": [{"part": "Ru", "count": 1, "Hirshfeld_charge_e": 0.04}, {"part": "allyl", "count": 1, "distances_Å": {"Ru–C": [2.209, 2.236, 2.236]}, "Hirshfeld_charge_e": -0.4}, {"part": "CO", "count": 2, "distances_Å": {"Ru–C": 1.838}, "Hirshfeld_charge_e": -0.32}], "angles_degrees": {"C–Ru–C": [93], "C–Ru–allyl": [133]}, "zero_point_energy_eV": 2.337, "atoms_Å": "Ru 0.000 0.000 0.000; C 1.240 1.432 1.188; C 1.629 0.107 1.489; C 2.029 -0.804 0.485; H 0.835 2.070 1.979; H 1.707 1.957 0.343; H 1.382 -0.292 2.481; H 2.220 -1.848 0.748; H 2.552 -0.432 -0.408; C -1.555 0.969 -0.132; O -2.546 1.590 -0.181; C -0.710 -1.442 -0.892; O -1.157 -2.379 -1.431"}}], "notes_on_the_results": {"doubts": ["ωB97M-V is 0.54 eV from CCSD(T) for e⁻ + Ru(allyl)(CO)2 → Ru(allyl)(CO)⁻ + CO⁺ + e⁻ (and over 0.35 eV for the vertical electron affinity and the adiabatic electron affinity), so the main value is unsure.", "The triplet of Ru(allyl)(CO)⁻ lies too close to its singlet to be sure of its spin."]}, "run_times": ["ωB97X-D3(BJ) relaxations of a neutral species, with its vibrations, and its single points in four functionals and with spin–orbit coupling, and its ions at that structure, its Hartree–Fock orbitals and its dipole in small fields, in PySCF, 2 runs (11 to 13 atoms): 1,115 to 1,178 s each on 8 vCPUs (AMD EPYC).", "CCSD(T) in a quadruple-zeta basis, in PySCF, 6 runs (13 atoms): 800 to 7,802 s each on 32 vCPUs (AMD EPYC).", "search over the ions' shapes, conformers and spins, with the learned potential OrbMol-v2, 4 runs (5 to 13 atoms): 17 to 96 s each on 4 vCPUs (AMD EPYC).", "ωB97X-D3(BJ) relaxations of a cation, with its vibrations, and its single points in four functionals and with spin–orbit coupling, in PySCF, 2 runs (11 to 13 atoms): 814 to 1,144 s each on 8 vCPUs (AMD EPYC).", "ωB97X-D3(BJ) relaxations of an anion, with its vibrations, and its single points in four functionals and with spin–orbit coupling, in PySCF, 2 runs (11 to 13 atoms): 954 to 1,727 s each on 8 vCPUs (AMD EPYC).", "ωB97X-D3(BJ) relaxations of a neutral species, with its vibrations, and its single points in four functionals and with spin–orbit coupling, and its ions at that structure, its Hartree–Fock orbitals and its dipole in small fields, in PySCF, 3 runs (2 to 8 atoms): 21 to 616 s each on 4 vCPUs (AMD EPYC).", "CCSD(T) in a quadruple-zeta basis, in PySCF, 12 runs (5 to 11 atoms): 101 to 2,941 s each on 16 vCPUs (AMD EPYC, Intel Xeon).", "ωB97X-D3(BJ) relaxations of a cation, with its vibrations, and its single points in four functionals and with spin–orbit coupling, in PySCF, 3 runs (2 to 8 atoms): 26 to 617 s each on 4 vCPUs (AMD EPYC).", "ωB97X-D3(BJ) relaxations of an anion, with its vibrations, and its single points in four functionals and with spin–orbit coupling, in PySCF, 2 runs (5 to 8 atoms): 205 to 1,019 s each on 4 vCPUs (AMD EPYC).", "CCSD(T) in a quadruple-zeta basis, in PySCF, 5 runs (2 to 8 atoms): 7 to 119 s each on 4 vCPUs (AMD EPYC).", "ωB97X-D3(BJ) relaxations of an anion, in PySCF (2 atoms): 14 s on 4 vCPUs (AMD EPYC)."]}